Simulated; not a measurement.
{"formula": "PuTe2Se", "space_group": "Cmcm", "property": "relaxed structure and formation energy", "method": {"name": "r²SCAN+rVV10", "program": "dft", "known_error": "On compounds of Pa to Cm in our tests, with or without rVV10, it missed over 50 measured formation enthalpies by 0.07 to 0.08 eV per atom and 147 volumes by 2.2% on average."}, "notes": ["A learned potential took the relaxation's first steps, and DFT finished it. No distortion of lower symmetry was looked for, except any that an order of spins or orbitals brings, so the crystal may be unstable against one.", "The values with spin–orbit coupling rest on a further run, with no atom moved and the spins started along c. All the others leave it out. With Pa to Cm we haven't tested the coupling's effect on the formation energy against measurement, and it can differ much between functionals and between programs.", "The hull is built from a list of measured and predicted phases of these elements, in the same method. Most of those were relaxed by a learned potential and then loosely by DFT, which in a few left the potential's cell as it was.", "In our tests the cohesive energies of Th to Cm missed by up to 1 eV per atom.", "The density takes Pu's mass number as 244.", "The states at the Fermi level are averaged over about 0.1 eV.", "A label such as Te1 counts that element's sites, in the structure's order.", "Our list of phases has no other structure of this formula, so none was compared.", "A partly filled 5f shell has several states in r²SCAN, and a calculation can end in one that is up to 0.1 eV per atom above the lowest, with another gap and another ranking of the magnetic orders. In our tests, r²SCAN's volumes for metals with moments on plutonium ran from 6% too small to 10% too large.", "The moments on plutonium are the spins alone, without the orbital moment, which opposes the spin and is usually as large or larger. The real moments on plutonium, and their order, may be quite different, and in many such metals they vanish. With five 5f electrons plutonium's real moment is about 1 μB at most, and with six it is zero, so a larger spin here doesn't mean a larger real moment.", "Plutonium has no stable isotope, so this crystal is radioactive.", "r²SCAN+rVV10 can give a metal moments that are too large, or that the real one lacks, and can choose the wrong order."], "structure": {"cell": {"a": 4.25, "b": 24.899, "c": 4.28}, "sites": [["Pu", "4c", 0, 0.1786, 0.25], ["Te", "4c", 0, 0.5749, 0.25], ["Te", "4c", 0, 0.9252, 0.25], ["Se", "4c", 0, 0.2967, 0.25]], "relaxed_in": "r²SCAN+rVV10", "before_relaxation": {"source": "a calculated one from the Alexandria database", "space_group": "Cmcm", "cell": {"a": 4.274, "b": 25.45, "c": 4.276}, "sites": [["Pu", "4c", 0, 0.1818, 0.25], ["Te", "4c", 0, 0.5807, 0.25], ["Te", "4c", 0, 0.9194, 0.25], ["Se", "4c", 0, 0.296, 0.25]]}}, "values": {"formation_energy_eV_per_atom": -1.142, "energy_above_hull_meV_per_atom": 0, "cohesive_energy_eV_per_atom": 4.0, "band_gap_eV": 0.0, "states_at_fermi_level_per_eV_per_atom": 0.28, "unenhanced_sommerfeld_coefficient_mJ_per_K2_per_mol_of_atoms": 0.66, "density_g_per_cm3": 8.48, "volume_Å3_per_atom": 28.31, "magnetic_order": "antiferromagnetic", "kind_of_order_is_decided_in_this_method": true, "net_moment_μB_per_formula_unit": 0.0, "formation_energy_with_spin_orbit_eV_per_atom": -1.115, "band_gap_with_spin_orbit_eV": 0.0, "states_at_fermi_level_with_spin_orbit_per_eV_per_atom": 0.3, "dimensions_of_bonding": 2, "is_polar": false, "nearest_neighbours_Å": {"Pu–Se": 2.94, "Te–Te": 3.02}, "neighbours": {"Pu": "5 Se (1 at 2.94 and 4 at 3.08 Å) and 4 Te (2 at 3.34 and 2 at 3.36 Å)", "Te1": "4 Te at 3.02 Å and 2 Pu at 3.34 Å", "Te2": "4 Te at 3.02 Å and 2 Pu at 3.36 Å", "Se": "5 Pu (1 at 2.94 and 4 at 3.08 Å)"}, "lowest_mixture_of_other_formulas": [{"formula": "Pu2Se3", "space_group": "Pnma", "share_of_atoms": 0.417, "formation_energy_eV_per_atom": -1.929, "structure_is_from": "the Materials Project"}, {"formula": "PuTe3", "space_group": "Cmcm", "share_of_atoms": 0.333, "formation_energy_eV_per_atom": -0.963, "structure_is_from": "the Materials Project"}, {"formula": "Te", "share_of_atoms": 0.25}], "energy_above_that_mixture_meV_per_atom": -17}, "notes_on_the_results": {"notes": ["Through its 4 Te and 5 Se, Pu shares faces with 4 Pu, edges with 4 Pu, and corners with 4 Pu.", "The strongest bonds, judged by their lengths, form layers, and the shortest contact between those is Te–Te at 4.29 Å.", "The formation energy is relative to distorted δ-Pu (not its usual form, antiferromagnetic in r²SCAN+rVV10, unlike the real metal), trigonal Te and trigonal Se.", "The relaxed crystal is itself among the listed phases, one from Alexandria.", "Its electrons could fill whole bands, but these overlap the next by at least 1.37 eV. DFT can miss strong correlation in the 5f bands of plutonium, so the real states at the Fermi level may be quite different."]}, "run_times": {"relaxation_and_ground_state": ["The learned potential PET-OMat, first guess at the structure, which DFT may not use (8 atoms): 9 s on 4 vCPUs (Intel Xeon).", "r²SCAN+rVV10 single point, 3 runs (8 atoms, spin-polarised): from 85 s to 2.0 min (both of those: 160 k-points, light settings) on 4 vCPUs (Intel Xeon), summing to 5.2 min.", "r²SCAN+rVV10 single point, 8 runs (spin-polarised, light settings): from 24 s (16 atoms, 80 k-points) to 12 min (32 atoms, 72 k-points) on 16 vCPUs (Intel Xeon), summing to 20 min.", "r²SCAN+rVV10 relaxation, 3 runs (8 atoms, spin-polarised): from 3.8 min (243 k-points, 10 steps) to 7.5 min (480 k-points, 7 steps) on 16 vCPUs (Intel Xeon), summing to 17 min.", "r²SCAN+rVV10 single point with band energies (8 atoms, 480 k-points, bands at 179 k-points, spin-polarised): 4.0 min on 16 vCPUs (Intel Xeon).", "r²SCAN+rVV10 single point with density of states (8 atoms, 100 k-points, 800-point k-mesh for the density of states, spin-polarised): 62 s on 16 vCPUs (Intel Xeon).", "r²SCAN+rVV10+SOC single point with density of states (8 atoms, 100 k-points, 800-point k-mesh for the density of states): 7.8 min on 16 vCPUs (Intel Xeon).", "Together these used 14 vCPU-hours."]}}